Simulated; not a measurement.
{"formula": "Zr12Zn3Al", "space_group": "P4/mmm", "property": "orbital make-up of the electronic states", "method": {"name": "r²SCAN, with Löwdin's projections of the states", "program": "our DFT code", "known_error": "In our tests on 61 crystals, our DFT code and VASP agreed within 0.05 eV on a centre and 1 point on a share nine times in ten, but another choice of orbitals often changes a share by 10 to 60% of itself, and typically moves a centre by 0.1 eV, or by 0.3 for an early metal's d and 0.7 for a metal's p."}, "notes": ["Our DFT code projects the states on free atoms' orbitals, made orthogonal by Löwdin's method, and our own script averages over energy, so counts and shares are approximate.", "A shell's centre is the mean energy of the middle 80% of its filled states, over all its element's atoms, and its marks are the means around their 10% and 90% points. Its count includes its share of the bonds, so a formally empty shell has one too.", "In our tests against measurement (in arXiv:1505.05245 and arXiv:2007.11150), r²SCAN put the d states of Zn and Cd 1.6 to 3.2 eV too high.", "Energies are from the Fermi level, and states are counted down to −17 eV. A shell may have gaps between its marks, so its centre is a mean and needn't be a level. Weight in a distant band can pull a mark far out, and the centre too.", "Densities of states are of both spins, and are converged to about 5%, except beside narrow peaks and in dips. Those at the Fermi level are averaged over about 0.1 eV, so beside a steep edge they take in its tail.", "The rest of the states lies in shells that aren't named, such as most elements' outer s, or in no orbital, as between the atoms. Most metals' empty p shells aren't projected on, so their neighbours' counts and shares take in part of that weight."], "structure": {"cell": {"a": 4.352, "c": 17.401}, "sites": [["Zr", "1a", 0, 0, 0], ["Zr", "1b", 0, 0, 0.5], ["Zr", "2g", 0, 0, 0.2487], ["Zr", "4i", 0, 0.5, 0.1248], ["Zr", "4i", 0, 0.5, 0.3746], ["Zn", "1c", 0.5, 0.5, 0], ["Zn", "2h", 0.5, 0.5, 0.2486], ["Al", "1d", 0.5, 0.5, 0.5]], "relaxed_in": "r²SCAN", "starting_structure": "a calculated one from the Alexandria database"}, "values": {"filled_shells": {"Zr 4d": {"electrons_per_atom": 3.2, "centre_eV": -1.38, "lower_mark_eV": -3.4, "upper_mark_eV": -0.3}, "Zn 3d": {"electrons_per_atom": 9.9, "centre_eV": -6.76, "lower_mark_eV": -6.8, "upper_mark_eV": -6.7}, "Al 3p": {"electrons_per_atom": 2.5, "centre_eV": -2.17, "lower_mark_eV": -3.6, "upper_mark_eV": -0.7}}, "states_at_the_fermi_level_per_eV_per_atom": 0.82, "mean_states_per_eV_per_atom_in_ranges_from_the_fermi_level": {"−1.5 to 0 eV": 1.13, "−0.3 to 0 eV": 0.92, "0 to 0.3 eV": 0.75, "0 to 1.5 eV": 0.93}, "shares_at_the_fermi_level_percent": {"Zr 4d": 87, "Al 3p": 1, "the rest": 12}, "states_at_the_fermi_level_per_eV_per_atom_of_its_element": {"Zr 4d": 0.95, "Zn 3d": 0.016, "Al 3p": 0.14}}, "ground_state": {"method": "r²SCAN", "program": "our DFT code", "energy_above_hull_meV_per_atom": 24, "magnetic_order": "none"}, "notes_on_the_results": {"notes": ["Within 1.5 eV of the Fermi level the density of states, per eV and atom and averaged over about 0.1 eV, is highest (1.55) at +0.85 eV. It stays above half of that from +0.48 to +1.18 eV. Within 1.5 eV of the Fermi level it is lowest (0.48) at the upper end of that range."]}, "run_times": {"this_property": ["Our DFT code, r²SCAN single point with density of states (16 atoms, 192 k-points, 900-point k-mesh for the density of states): 30 s on 16 vCPUs (AMD EPYC)."]}}